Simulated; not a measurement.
{"fragment": "SiH2F", "formula": "SiH2F", "face": "NiSi(010)", "about": "Part of a network of reactions for the thermal atomic layer deposition of NiSi on itself. The slab was cut from the crystal at rev-vdW-DF2's lattice (a = 5.156, b = 3.364, c = 5.600 Å), and is 6.7 Å thick, with its lowest 40% of atoms held and Ni and Si outermost. In rev-vdW-DF2 its surface energy is 16% above that of the lowest face that was tried, (111), at chemical potentials midway between those of the film's equilibria with its two neighbouring solids. In rev-vdW-DF2's tests of this slab with Cl, CO and an adatom, a finer k-mesh than the energies' moved an energy of adsorption by up to 0.01 eV (0.9%), a wider cell (where the site was the same) by 0.05 eV (3.9%), and more held layers by 0.03 eV (2.3%), where the percentages are of those energies' mean size. Large adsorbates in the wide cell also shift the top atoms sideways, by up to 0.5 Å, which those tests don't cover. ", "method": "Plane-wave PAW DFT. rev-vdW-DF2 made the structures and vibrations, from starts that learned potentials proposed, and r²SCAN+rVV10, optB88-vdW and RPBE are single points on those structures. optB88-vdW is close kin to rev-vdW-DF2, so their agreement shows little, and RPBE has no dispersion, so it binds large fragments too weakly. A star marks what is adsorbed. Each fragment is alone in its cell on a clean face, where a film that grows is crowded and rough. Energies are electronic, with no zero-point energy unless they say so. The slab is Ni40Si40, with its lowest 32 atoms held, in a cell of 1.16 nm² by 22.5 Å, with a dipole correction. Its k-mesh is 2×2 shifted for structures and 3×3 shifted for energies, which are extrapolated from a Gaussian smearing of 0.2 eV. Each energy had a search for lower electronic states. rev-vdW-DF2's also tested for a magnet, and the other methods have spin only where it found one. Free molecules and solids were relaxed in rev-vdW-DF2 too, in cells and meshes of their own, and each method has one cutoff for them and the slab. Atoms count as bonded within 1.22 times the sum of their covalent radii plus 0.1 Å, and hollows of different stacking aren't told apart. Wavenumbers are with the slab held still, so by the reduced mass the stretch of a bond to one of its atoms is too low, by up to about half where that atom is much the lighter.", "search": "The learned potential PET-MAD relaxed 40 starts, which were made by docking it at random sites. It then tried 16 changes to the lowest. Another learned potential relaxed 96 more starts. DFT relaxed 5 of the proposed structures.", "known_errors": ["Against 9 binding energies of H, O and small molecules on Ru, Rh and Ir, derived from measurements, the mean absolute error was 0.33 eV (29% of the mean size) in rev-vdW-DF2, 0.49 (43%) in r²SCAN+rVV10, 0.33 (29%) in optB88-vdW and 0.29 (25%) in RPBE. In rev-vdW-DF2, all of them were too strong. RPBE's error is mostly that of NH₃ and two alkanes, which it binds too weakly or not at all. In rev-vdW-DF2, 7 differences between them of over 0.2 eV (0.61 on average) were 25% off, and 100% had the right sign. So rev-vdW-DF2 missed our pass mark (0.2 eV and 25%, with differences under 50% off and 85% right in sign). Trends between faces are barely tested. No measured case had a halogen, a precursor or a large ligand, or was on Mo or a compound.", "A random 75 early fragments were searched again, about three times as hard and from another seed. In rev-vdW-DF2 that found a state over 0.1 eV lower (3% of a mean formation energy) in 6 of them, by at most 0.8 eV. The larger ones among them had had about 50 to 65 starts on PET-MAD, where later ones have 112."], "first_starts_that_became_something_else_on_PET-MAD": {"SiH2* + F*": 2, "SiHF* + H*": 1}, "formation_energy_eV": {"reaction": "HF(g) + SiH4(g) → SiH2F* + 1.5 H2(g)", "rev-vdW-DF2": -2.16, "r²SCAN+rVV10": -2.49, "optB88-vdW": -2.03, "RPBE": -1.5, "range": "0.99 eV, 48% of their mean size (0.46 eV without RPBE)", "signs": "agree"}, "in_rev-vdW-DF2": {"bonded": "Si to 1 Ni and 2 Si; H to 1 Si; H to 2 Ni", "bonds_to_the_slab_Å": {"Si2–Ni(s)": [2.27], "Si2–Si(s)": [2.33, 2.44], "H3–Si(s)": [1.65], "H4–Ni(s)": [1.61, 1.77]}, "own_bonds_Å": {"F1–Si2": 1.61, "Si2–H3": 1.75}, "bader_charge_e": -0.51, "bader_charges_e": {"F1": -0.85, "Si2": 1.25, "H3": -0.69, "H4": -0.21}, "work_function_eV": {"clean": 5.01, "with_it": 5.13}, "d_band_centre_of_the_bonded_atoms_when_clean_eV": -1.77, "largest_move_of_a_slab_atom_Å": 0.19, "wavenumbers_cm-1": "101 120 209 243 349 532 584 653 837 968 1322 1478", "poses_and_their_eV_above_it_on_the_structures_mesh": [["Si to 1 Ni and 2 Si; H to 1 Si; H to 2 Ni", 0.0], ["Si to 1 Ni and 1 Si; H to 1 Ni", 0.08], ["Si to 1 Ni and 1 Si; H to 1 Ni", 0.14]], "structure_Å": "F1 0.00 0.00 3.04; Si2 -0.08 -0.02 1.43; H3 -0.62 -1.68 1.30; H4 1.45 1.18 0.99; Si(s) 0.34 -1.95 -0.02; Si(s) -1.83 0.75 0.09; Ni(s) 1.74 -0.13 0.09; Ni(s) 2.32 2.34 -0.03"}, "doubts": ["Some of these results are doubtful; see the notes after them."], "notes_on_the_results": {"doubts": ["In DFT 1 of its 5 starts didn't stay whole, and the lowest of those became SiHF* + H*, so this minimum may be a high and short-lived one, whose energy is no guide to how strongly the face binds it."]}, "run_times": ["a search for a fragment's poses with the learned potential PET-MAD (84 atoms): 293 s on 16 vCPUs (Intel Xeon).", "relaxations with a learned potential, and not DFT (84 atoms): 19 s on one shared H100.", "rev-vdW-DF2 relaxation of a slab, 6 runs (80 to 84 atoms): 40 to 258 s each on 16 vCPUs (AMD EPYC, Intel Xeon).", "rev-vdW-DF2 single point on a slab, with a search for lower electronic states, 4 runs (80 to 84 atoms): 25 to 307 s each on 16 vCPUs (AMD EPYC, Intel Xeon).", "r²SCAN+rVV10 single point on a slab, with a search for lower electronic states, 2 runs (80 to 84 atoms): 243 to 299 s each on 16 vCPUs (Intel Xeon).", "optB88-vdW single point on a slab, with a search for lower electronic states, 2 runs (80 to 84 atoms): 48 to 54 s each on 16 vCPUs (AMD EPYC, Intel Xeon).", "RPBE single point on a slab, with a search for lower electronic states, 2 runs (80 to 84 atoms): 24 to 28 s each on 16 vCPUs (AMD EPYC).", "rev-vdW-DF2 force constants of an adsorbate by finite differences in the DFT code (84 atoms): 340 s on 16 vCPUs (AMD EPYC)."]}